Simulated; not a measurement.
{"formula": "Cs2CrH4F10", "space_group": "P2_1/c", "property": "surface energy and band edges", "of": {"face": "(0 1 1)", "termination": "HF (out of HF2), with F (out of HF2) at 0.43 Å and CsH2F at 0.74 Å beneath it as cut"}, "method": {"name": "r²SCAN+U (U = 1 eV on Cr) on a slab", "program": "dft", "known_error": "Magnets with a gap are untested, and on ten faces of other crystals ionisation energies were on average 0.8 eV too low in r²SCAN and 0.4 eV off in HSE06, and up to 1.7 and 1.1 too low. No slab in those tests had a U."}, "notes": ["The slab was started in the crystal's magnetic order, and no other was tried at the face.", "The band edges are the crystal's own, and leave out the face's states in the gap.", "The moments are sizes, for each element's outermost atoms, however deep those lie. Each is within a sphere whose radius is about 0.4 of its atom's shortest bond, so a change in that bond at the face changes the value by that alone.", "The cut isn't flat, but goes round some atoms.", "In the slab's middle, the orbitals that have a U started from the crystal's own filling. Near its faces they went on from a thinner slab's, which had started from that too. The free atoms were slightly shaken. The outer ions' other fillings weren't searched, and one may lie lower.", "The slab is bare and stoichiometric. A learned potential (PET-OMat) chose its cut and starting positions, from which r²SCAN+U relaxed it, with its middle held. A reconstruction may have been missed.", "The remaining notes are on the crystal's structure and ground state.", "In our tests on five chlorides and bromides, the gap in r²SCAN with a U was up to 1.5 eV too narrow. We have tested no fluoride, whose gap may be several eV too narrow.", "r²SCAN+U can choose the wrong magnetic order, or give one to a crystal that really has none."], "caution": "Some of these results are doubtful; see the notes after them.", "values": {"surface_energy_J_per_m2": 0.15, "ionisation_energy_eV": 7.9, "electron_affinity_eV": 6.58, "gap_at_face_eV": 0.95, "filled_surface_states_above_valence_top_eV": 0.37, "tensile_surface_stress_averaged_over_directions_N_per_m": 0.1, "outer_atoms_move_out_from_slab_middle_A": {"F": 0.12, "H": -0.94}, "moment_within_spheres_of_topmost_atoms_μB": {"Cr": 1.61}, "their_moment_within_spheres_in_the_crystal_μB": {"Cr": 1.62}}, "structure": {"cell": {"a": 7.648, "b": 6.957, "c": 10.368, "beta": 115.69}, "sites": [["Cs", "4e", 0.3632, 0.2193, 0.8347], ["Cr", "2a", 0, 0, 0], ["H", "4e", 0.1755, 0.6, 1.0022], ["H", "4e", 0.2221, 0.6996, 0.7661], ["F", "4e", 0.02, 0.7446, 0.4454], ["F", "4e", 0.047, 0.5876, 0.6834], ["F", "4e", 0.2564, 0.0314, 0.0605], ["F", "4e", 0.2779, 0.5072, 0.0378], ["F", "4e", 0.3436, 0.7335, 0.3195]], "relaxed_in": "r²SCAN+U (U = 1 eV on Cr)", "starting_structure": "a calculated one from the Materials Project", "slab": {"atoms": 102, "thickness_A": 16.7, "surface_cell": {"a": 7.65, "b": 12.07, "gamma": 74.9}}}, "ground_state": {"method": "r²SCAN+U", "program": "dft", "energy_above_hull_meV_per_atom": 0, "magnetic_order": "ferromagnetic", "kind_of_order_is_decided_in_this_method": false}, "notes_on_the_results": {"notes": ["Relaxing moves H atoms by up to 1.2 Å, so the values are of a face that has rearranged, and may no longer end as it was cut.", "A calculation of the band edges in HSE06 failed.", "The cut breaks 15.7 Cs–F (3.12 to 3.40 Å) bonds per nm², besides 2.2 H–F (1.46 Å) contacts, for the two new faces together.", "Another cut of this face gives 0.13 J/m².", "The remaining notes are on the crystal's structure and ground state.", "The magnetic order is undecided, since the lowest states are too close to rank with confidence."]}, "run_times": {"this_property": ["The learned potential PET-OMat, first guess at the structure, which DFT may not use (34 atoms): 10 s on 4 vCPUs (AMD EPYC).", "The learned potential PET-OMat, screening and relaxations of candidate slabs, 4 runs: from 2.4 min (at most 96 atoms, 1 face) to 18 min (at most 200 atoms, 9 faces) on 16 vCPUs (AMD EPYC), summing to 32 min.", "r²SCAN+U relaxation in a fixed cell, 16 runs (spin-polarised): from 58 s (34 atoms, 3×3×3 k-mesh, 6 steps) to 6.2 min (102 atoms, 12 k-points, cell with vacuum, 7 steps) on 16 vCPUs (AMD EPYC), summing to 54 min.", "r²SCAN+U single point, 22 runs (spin-polarised): from 12 s (34 atoms, 3×3×3 k-mesh) to 4.4 min (102 atoms, 12 k-points, cell with vacuum) on 16 vCPUs (AMD EPYC), summing to 30 min.", "r²SCAN+U single point with band energies, 6 runs (spin-polarised): from 14 s (34 atoms, 18 k-points, bands at 1 k-point) to 6.9 min (102 atoms, 12 k-points, bands at 17 k-points, cell with vacuum) on 16 vCPUs (AMD EPYC), summing to 26 min.", "HSE06 single point with band energies (34 atoms, 18 k-points, bands at 2 k-points, spin-polarised): 81 s on 16 vCPUs (AMD EPYC).", "HSE06 single point (68 atoms, 2 k-points, spin-polarised, cell with vacuum): 74 min on 16 vCPUs (AMD EPYC).", "HSE06 single point, with its SCF unconverged, 2 runs (68 atoms, 6 k-points, spin-polarised, cell with vacuum): 11 to 17 min each on 32 vCPUs (AMD EPYC).", "HSE06 single point, unfinished, 3 runs (68 atoms, spin-polarised, cell with vacuum): from 6.0 h (6 k-points) to 7.9 h (9 k-points) on 16 vCPUs (AMD EPYC), summing to 20 h.", "Together these used 394 vCPU-hours.", "These runs were for 6 cuts of its faces together."]}}